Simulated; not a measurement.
{"material": "amorphous Si₉₁Ca₉ oxynitride with 29% N", "nominal_atomic_percent": {"Ca": 3.37, "N": 18.13, "O": 44.39, "Si": 34.11}, "how_its_cells_were_made": "The learned potential PET-MAD-S 1.6 cooled 6 melts of about 99 atoms (starting temperature 3700 to 4300 K) at 81 to 95 K/ps, with its pressure corrected to DFT's, to 45% of their starting temperature, and then to 300 K in a few ps. VASP, in r²SCAN+rVV10 without spin, then relaxed each glass's atoms and volume at 0 K. Springs kept the hot anions from pairing. So fast a quench leaves more disorder than a real glass has, and the composition may really crystallise or unmix.", "cell": "Number 4 of 6. One cell's values scatter about the glass's.", "atoms_in_the_cell": {"Ca": 3, "N": 18, "O": 44, "Si": 34}, "structure": {"method": "A learned potential's quench, last relaxed in r²SCAN+rVV10 by our DFT code.", "cubic_cell_side_angstrom": 11.079, "positions_angstrom": {"Ca": [[6.91, 5.76, 5.1], [10.8, 1.02, 1.07], [7.7, 0.39, 3.12]], "N": [[0.96, 4.74, 3.79], [9.41, 9.35, 3.45], [4.36, 5.77, 0.83], [3.55, 3.24, 3.51], [1.38, 1.7, 10.32], [4.35, 6.26, 9.15], [10.57, 9.49, 8.88], [8.29, 9.16, 9.57], [6.53, 7.27, 10.88], [6.24, 6.96, 2.58], [7.89, 5.19, 1.02], [6.12, 4.62, 9.9], [9.74, 2.93, 2.67], [8.43, 2.99, 0.08], [1.4, 2.76, 1.83], [1.6, 6.54, 0.96], [4.47, 8.64, 4.02], [3.52, 6.1, 3.46]], "O": [[4.29, 7.92, 6.67], [0.29, 9.59, 5.43], [2.04, 10.49, 8.96], [9.24, 2.48, 6.33], [5.74, 9.87, 10.24], [4.44, 1.7, 6.16], [3.02, 4.28, 5.74], [11.04, 6.85, 5.63], [9.3, 7.1, 8.02], [9.06, 0.78, 9.74], [8.57, 7.84, 1.44], [10.23, 6.75, 3.13], [10.62, 4.65, 1.17], [10.44, 4.63, 7.43], [10.33, 7.15, 10.38], [2.42, 4.28, 10.63], [8.15, 4.89, 6.89], [7.11, 1.01, 5.91], [2.97, 0.55, 2.84], [4.52, 3.6, 7.8], [5.75, 5.82, 7.2], [6.51, 1.25, 10.56], [5.78, 0.59, 8.2], [6.18, 8.18, 8.37], [1.4, 8.32, 7.43], [3.93, 0.56, 10.14], [8.71, 5.02, 9.48], [6.58, 9.72, 2.62], [8.61, 0.53, 1.13], [8.93, 11.0, 7.37], [5.54, 3.79, 5.25], [2.35, 8.88, 2.62], [1.52, 8.26, 10.08], [5.21, 10.3, 6.07], [2.15, 7.76, 4.98], [1.89, 10.63, 0.68], [0.56, 10.86, 3.06], [9.59, 4.85, 4.85], [11.01, 8.59, 1.3], [3.59, 2.35, 0.91], [9.6, 0.43, 4.87], [6.57, 8.16, 5.06], [6.02, 1.87, 3.29], [5.78, 4.54, 2.91]], "Si": [[9.46, 4.05, 6.26], [10.81, 5.87, 4.35], [9.12, 3.91, 1.41], [7.4, 6.81, 1.25], [3.06, 7.83, 3.67], [8.08, 1.34, 10.96], [2.32, 0.33, 10.29], [6.71, 8.65, 9.85], [9.2, 10.5, 8.89], [5.29, 3.18, 3.67], [0.9, 8.17, 5.9], [5.1, 8.8, 5.57], [5.35, 6.07, 10.56], [2.68, 4.64, 4.12], [0.6, 7.58, 0.19], [4.92, 5.84, 2.46], [7.69, 4.4, 10.57], [9.2, 5.5, 8.07], [0.16, 3.77, 2.46], [2.93, 2.12, 2.39], [1.15, 9.17, 8.8], [5.23, 4.85, 8.48], [2.14, 2.8, 0.19], [8.74, 0.94, 6.15], [5.04, 7.18, 7.87], [5.64, 0.67, 6.6], [6.07, 8.48, 3.37], [4.28, 3.33, 6.21], [9.62, 8.1, 9.29], [10.51, 10.27, 4.2], [2.72, 5.62, 0.36], [5.45, 0.31, 9.78], [9.83, 8.19, 2.39], [1.99, 10.42, 2.31]]}}, "density": {"method": "The volume that VASP's r²SCAN+rVV10 gave after the learned potential's quench.", "known_error": "It was 4% from the measured density (root mean square) in 45 oxide glasses and dense films.", "g_per_cm3": 2.48}, "thermal_conductivity": {"method": "Calculated by the harmonic theory of Allen and Feldman, in r²SCAN+rVV10 without spin, by our plane-wave PAW DFT code. That relaxed the cell's atoms again at its volume, to 0.003 eV/Å, and found its force constants by perturbation theory, at 500 eV and Γ. They were interpolated to 4×4×4 wavevectors, with the long-ranged forces of the Born charges. A mode's diffusivity sums its couplings to the others by the heat flux, and we gave that sum's delta function a Gaussian's standard deviation of 1.6 meV, which is four spacings of the lower half of the modes. The modes have Bose–Einstein statistics, and the structure is frozen at every temperature. Anharmonicity, the long free paths of sound waves, any electrons' heat and a film's interfaces are left out.", "known_error": "It usually reads low, and it failed its check on films. For about 55 bulk oxide glasses at room temperature, it gave a median 0.8 of the measured value, and 0.65 to 1.1 for eight in ten. About a quarter of those were measured as diffusivities, which we multiplied by our own heat capacities. For 19 oxide and nitride films the median was 0.8 too, but that range was 0.5 to 1.6, and it predicted the changes between one laboratory's films no better than assuming none. In–Zn and In–Ga–Zn oxides read 0.45 to 0.75, and no oxide of Hf or Zr could be checked. Other temperatures are nearly unchecked, and the cold values can be much lower still, as Si₃N₄'s was at 100 K.", "at_300_k_w_per_m_k": 0.961, "along_x_y_and_z_at_300_k_w_per_m_k": [0.805, 1.12, 0.96], "by_temperature_w_per_m_k": {"100 K": 0.444, "150 K": 0.642, "200 K": 0.782, "250 K": 0.884, "300 K": 0.961, "400 K": 1.07, "500 K": 1.13, "600 K": 1.17}}, "dielectric_response": {"method": "Perturbation theory in r²SCAN+rVV10 by our DFT code, on a shifted 2×2×2 mesh, with the ions' part from the harmonic modes at Γ. One soft mode can dominate that part in a cell.", "known_error": "These weren't themselves checked against measurements. In 356 oxide cells both constants were a median 2% above those of a method in VASP, whose static constant erred by about 25% against measured oxides. That one was 1.6 to 1.8 times too high for five of nine films with much La or Zr, and only 0.4 to 0.6 of the four highest measured constants, those of Nb₂O₅, SrTa₂O₆, LaLuO₃ and a bismuth borate.", "electronic_dielectric_constant": 2.66, "static_dielectric_constant": 5.39, "mean_born_charges_e": {"Ca": 2.39, "N": -2.04, "O": -1.73, "Si": 3.11}}, "run_times": ["r²SCAN+rVV10 relaxation, perturbation theory with a field and Allen–Feldman sums in our DFT code (99 atoms): 419 s on 16 vCPUs (AMD EPYC)."]}